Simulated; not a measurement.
{"formula": "CaY2O4", "space_group": "Pnma", "property": "surface energy and band edges", "of": {"face": "(1 0 1)", "termination": "O (out of YO), with O at 0.17 Å, Y (out of YO) at 0.43 Å and Ca at 1.04 Å beneath it as cut"}, "method": {"name": "r²SCAN on a slab, with HSE06 for the band edges that are marked so", "program": "dft", "known_error": "In our tests on ten faces, ionisation energies were on average 0.4 eV off in HSE06 and 0.8 in r²SCAN, and up to 1.1 and 1.7 too low (MgO), and seven faces' affinities 0.3 and 0.4 eV off on average, and up to 0.9 and 1.2; the surface energy is untested."}, "notes": ["The band edges are the crystal's own, and leave out the face's states in the gap.", "The cut isn't flat, but goes round some atoms.", "The slab is bare and stoichiometric. A learned potential (PET-OMat) chose its cut and starting positions, from which r²SCAN relaxed it, with its middle held. A reconstruction may have been missed.", "The remaining notes are on the crystal's structure and ground state.", "The gap in r²SCAN is typically 20 to 30% too narrow, by our tests."], "caution": "Some of these results are doubtful; see the notes after them.", "structure": {"cell": {"a": 9.773, "b": 3.37, "c": 11.717}, "sites": [["Ca", "4c", 0.2466, 0.25, 0.1467], ["Y", "4c", 0.0862, 0.25, 0.3885], ["Y", "4c", 0.0718, 0.25, 0.8862], ["O", "4c", 0.0739, 0.25, 0.5831], ["O", "4c", 0.281, 0.25, 0.8128], ["O", "4c", 0.3623, 0.25, 0.5166], ["O", "4c", 0.5055, 0.25, 0.2888]], "relaxed_in": "r²SCAN", "starting_structure": "a calculated one from the Materials Project", "slab": {"atoms": 84, "thickness_A": 22.5, "surface_cell": {"a": 3.37, "b": 15.26, "gamma": 90.0}}}, "values": {"surface_energy_J_per_m2": 1.16, "ionisation_energy_eV": 5.93, "electron_affinity_eV": 1.68, "ionisation_energy_hse06_eV": 6.6, "electron_affinity_hse06_eV": 1.29, "gap_at_face_eV": 3.69, "filled_surface_states_above_valence_top_eV": 0.36, "empty_surface_states_below_conduction_bottom_eV": 0.2, "tensile_surface_stress_averaged_over_directions_N_per_m": 1.5, "outer_atoms_move_out_from_slab_middle_A": {"O": 0.26}}, "ground_state": {"method": "r²SCAN", "program": "dft", "energy_above_hull_meV_per_atom": 60, "magnetic_order": "none"}, "notes_on_the_results": {"notes": ["Relaxing forms new Y–O bonds of 2.24 Å in place of severed ones.", "It moves O atoms by up to 1.8 Å, so the values are of a face that has rearranged, and may no longer end as it was cut.", "The surface stress isn't converged with thickness: a thinner slab gives 1.2 N/m.", "The cut breaks 19.4 Y–O (2.22 to 3.09 Å) bonds per nm², besides 3.9 Ca–O (3.03 Å) contacts, for the two new faces together."]}, "run_times": {"this_property": ["The learned potential PET-OMat, first guess at the structure, which DFT may not use (28 atoms): 15 s on 4 vCPUs (AMD EPYC).", "The learned potential PET-OMat, screening and relaxations of candidate slabs, 4 runs: from 2.4 min (at most 128 atoms, 1 face) to 11 min (at most 128 atoms, 13 faces) on 16 vCPUs (AMD EPYC), summing to 25 min.", "r²SCAN relaxation in a fixed cell, 6 runs (10 k-points, cell with vacuum): from 11 s (28 atoms, 5 steps) to 1.8 min (84 atoms, 8 steps) on 16 vCPUs, summing to 4.5 min.", "r²SCAN single point, 7 runs: from 14 s (28 atoms, 54 k-points) to 61 s (56 atoms, 4 k-points, cell with vacuum) on 4 vCPUs, summing to 3.2 min.", "r²SCAN single point, 5 runs (cell with vacuum): from 39 s (84 atoms, 12 k-points) to 76 s (56 atoms, 12 k-points) on 16 vCPUs, summing to 4.2 min.", "r²SCAN single point with band energies, 3 runs (bands at 23 k-points, cell with vacuum): from 79 s (56 atoms, 18 k-points) to 3.5 min (84 atoms, 12 k-points) on 16 vCPUs, summing to 6.1 min.", "r²SCAN single point with band energies, 2 runs (28 atoms, bands at 1 k-point): 18 s (12 k-points) and 24 s (24 k-points) on 4 vCPUs.", "HSE06 single point, 4 runs: from 12 s (28 atoms, 12 k-points) to 3.7 min (56 atoms, 8 k-points, cell with vacuum) on 16 vCPUs, summing to 6.1 min.", "Together these used 12 vCPU-hours.", "These runs were for 3 cuts of its faces together."]}}